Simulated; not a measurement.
{"formula": "Sr5P8", "space_group": "C2/m", "property": "dielectric response", "method": {"name": "r²SCAN perturbation theory for the field, and r²SCAN+rVV10 finite displacements for the vibrations, at 0 K", "program": "dft", "known_error": "In our tests against measurements, in r²SCAN, electronic permittivities of main-group and closed-shell compounds were typically 4% too high (65 crystals), and static ones under 20 were 4% off (85, mostly measured at room temperature)."}, "notes": ["In our tests on crystals that have gaps under 1.5 eV and no Pb or Bi, the electronic permittivity was up to 40% off.", "The indices and the reflectance, at normal incidence, hold well below the gap and above the vibrations, and the polarisability is by Clausius and Mossotti's relation. A single permittivity is a mean over directions, and the single index and the reflectance follow from the mean electronic permittivity. The principal indices are listed lowest first, and the birefringence is their spread.", "Tensors have x along a and y in the plane of a and b, and a Born tensor is that of the atom at its site's listed position, with a row for each direction of the field. An element's sites are numbered in the structure's order.", "The listed frequencies are harmonic, at Γ and transverse, with each degenerate set given once. Stability away from Γ wasn't calculated.", "The remaining notes are on the crystal's structure and ground state.", "The gap in r²SCAN+rVV10 is typically 20 to 30% too narrow, by our tests."], "caution": "Some of these results are doubtful; see the notes after them.", "structure": {"cell": {"a": 7.219, "b": 12.406, "c": 7.826, "beta": 108.19}, "sites": [["Sr", "2a", 0, 0, 0], ["Sr", "4g", 0, 0.3234, 0], ["Sr", "4h", 0, 0.1651, 0.5], ["P", "4i", 0.2891, 0, 0.7391], ["P", "4i", 0.4481, 0, 0.3393], ["P", "8j", 0.2245, 0.3527, 0.7352]], "relaxed_in": "r²SCAN+rVV10", "starting_structure": "a calculated one, made by putting other elements into a structure from the Materials Project or the Crystallography Open Database and relaxing it with the learned potential PET-OMat"}, "values": {"static_permittivity": 17.1, "electronic_permittivity": 7.89, "ionic_permittivity": 9.24, "refractive_index": 2.81, "principal_refractive_indices": [2.802, 2.808, 2.814], "birefringence": 0.012, "reflectance_below_the_gap": 0.225, "electronic_polarisability_Å3_per_formula_unit": 55.4, "static_permittivity_tensor": [[22.2, 0, -2.7], [0, 14.2, 0], [-2.7, 0, 15.0]], "electronic_permittivity_tensor": [[7.88, 0, 0.03], [0, 7.89, 0], [0.03, 0, 7.89]], "born_charges_e": [{"site": "Sr1", "mean": 2.61, "tensor": [[3.41, 0, 0.06], [0, 1.33, 0], [0.15, 0, 3.09]]}, {"site": "Sr2", "mean": 2.55, "tensor": [[1.81, 0, 0.06], [0, 2.81, 0], [-0.03, 0, 3.04]]}, {"site": "Sr3", "mean": 2.25, "tensor": [[2.53, 0, 0.06], [0, 2.5, 0], [-0.01, 0, 1.72]]}, {"site": "P1", "mean": -2.66, "tensor": [[-3.39, 0, 0.41], [0, -2.16, 0], [0.73, 0, -2.43]]}, {"site": "P2", "mean": 1.96, "tensor": [[2.43, 0, -0.08], [0, 2.32, 0], [-0.03, 0, 1.14]]}, {"site": "P3", "mean": -2.71, "tensor": [[-2.54, 0.55, -0.24], [0.57, -3.07, 0.41], [-0.37, 0.59, -2.51]]}], "infrared_active_frequencies_cm-1": [49, 102, 104, 116, 121, 144, 149, 150, 182, 203, 221, 236, 257, 260, 280, 347, 432, 444], "permittivity_that_each_adds": [3.37, 0.35, 0.06, 0.13, 0.09, 0.1, 1.33, 0.9, 1.11, 0.06, 0.1, 0.06, 0.16, 0.21, 0.43, 0.1, 0.34, 0.33], "other_optical_frequencies_cm-1": [89, 100, 105, 114, 129, 134, 180, 181, 209, 226, 232, 233, 259, 270, 320, 399, 429, 443], "highest_polar_longitudinal_frequency_cm-1": 474}, "ground_state": {"method": "r²SCAN+rVV10", "program": "dft", "energy_above_hull_meV_per_atom": 5, "magnetic_order": "none"}, "notes_on_the_results": {"notes": ["The least direct gap is only 1.43 eV in r²SCAN+rVV10, whose gaps are usually too narrow, so the electronic permittivity and the figures that grow with it may be too large. In our tests r²SCAN's ε∞ was 7% above measurement in GaAs, but 29% in Cu₂O, whose band edge has d states.", "Of the 9.24 that the ions add to the mean permittivity, 3.37 comes from the vibration at 49 cm⁻¹ (kinetic energy 92% Sr), 1.33 from that at 149 cm⁻¹ (59% P and 41% Sr) and 1.11 from that at 182 cm⁻¹ (54% Sr and 46% P). The polar vibrations' mean frequency, weighted by what each adds and taken over inverse squares, is 75 cm⁻¹.", "The lowest optical vibration's kinetic energy is 92% Sr, and the highest one's 100% P.", "The structure's symmetry forbids piezoelectricity."]}, "run_times": {"this_property": ["r²SCAN+rVV10 finite-difference Γ-point phonons with their ground state (13 atoms, 84 k-points): 1.9 min on 16 vCPUs (AMD EPYC).", "r²SCAN DFPT permittivity and Born charges with their ground state (13 atoms, 84 k-points, further k-points of its own for the field's response): 5 s on one H100 GPU.", "Together these used 30 vCPU-minutes and 5 s of an H100."]}}